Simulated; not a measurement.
{"material": "amorphous Al₀.₇Y₀.₃O₁.₅ on monolayer WSe₂", "family": "amorphous insulators on monolayer channels", "design": {"channel": "WSe2", "host": "Al", "guest": "Y", "share": 0.3, "nitrogen": 0}, "what": "one periodic stack of amorphous Al₀.₇Y₀.₃O₁.₅ and monolayer WSe₂, with two interfaces", "formula": "Al38W12Y16H8O85Se24", "method": "A stack is periodic, with one perfect trigonal prismatic sheet of 12 formula units between the two faces of a film of the insulator. The film was melted and quenched alone by the learned potential PET-MAD, with every mass set to 25 u, and four hydrogens on each face, which extra anions balance (two H₂O in an oxide). Restraints kept it within 21 Å, the anions apart, and each hydrogen on an anion near its face. That potential, with D3's dispersion, laid the sheet on the film and set the stack's height. Then r²SCAN+rVV10 relaxed its atoms for up to about eight steps at Γ, and r²SCAN at one other k-point lined up the sheet and the film's middle by the potentials at their atoms. The insulator's edges are medians over 6 cells of the glass alone, which PET-MAD quenched and r²SCAN relaxed. They are from PBE0 with 1/ε∞ of exact exchange, in one snapshot of PET-MAD's zero-point and 300 K vibrations. The sheet is cut from the 2H crystal, as r²SCAN+rVV10 relaxes that. Its edges are the free sheet's in HSE06, each moved as spin–orbit coupling moves r²SCAN's. The code is our DFT code, but for the crystal, the spin–orbit shifts and the glass's ε∞, which are VASP's.", "check_against_measurements": {"summary": "This method failed its check, against 20 barriers for holes by photoemission on MoS₂ and WS₂ of one or more layers. A change of insulator was 1.31 eV off (root mean square), where 0.5 was allowed and predicting no change gives 1.28. The values were 1.0 eV off, and the worst, one each of TiO₂ and ZnO, 2.5 eV. Three changes of channel on silica were 0.95 eV off, against 0.57. Six conduction edges by internal photoemission were from 0.4 eV too low to 1.4 eV too high. These figures are from before hydrogen was tethered to the anions in the melt. The channel's gap, which the barrier for electrons subtracts, is unchecked, as are the density, the permittivity and the bonds.", "properties": {}}, "caveats": ["The barriers rest on the dipoles of the film's faces, which the potential and the assumed amount of hydrogen set, and the standard errors leave that out. The potential feels no long-range field, and nothing keeps a film unpolarised. So a stack's barriers are for the film's middle, between faces whose own can differ by 2 eV. An insulator that is grown on a sheet may meet it quite differently, and its screening of the sheet's gap isn't included.", "A stack has a gap if r²SCAN gives it over 0.3 eV at its one k-point. The others are averaged in, and the mean is unsound if they are the majority.", "By our own rule, a cell is partly crystallised if its cations' strongest Bragg peak is over half a perfect crystal's. Glassy ones have 0.15 to 0.4 of it, and some lie between.", "The hybrid's gaps of these glasses can miss those of real films by about 2 eV either way. Silica's is 9.9 eV against a measured 8.9 (Afanas'ev and Stesmans, 2000).", "The quick quench leaves defects in some films, such as molecules of water, or silicon with under four anions."], "this_stack": {"electron_barrier_ev": 1.536, "hole_barrier_ev": 3.275, "r2scan_gap_at_one_k_point_ev": 2.26}, "mean_of_all_stacks": {"electron_barrier_ev": 1.811, "hole_barrier_ev": 3.004, "percent_with_a_gap": 100.0}, "partly_crystallised": false, "strongest_bragg_peak_of_the_cations": 0.18, "closest_pair_across_without_hydrogen": {"atoms": "Se–O", "angstrom": 3.05}, "hydrogens_on_no_anion": 0, "oxygens_with_two_or_more_hydrogens": 0, "quench_ps": 14.7, "structure_from_learned_potential": {"lattice_angstrom": [[11.424, 0.0, 0.0], [-5.712, 9.894, 0.0], [0.0, 0.0, 26.526]], "sites_fractional": [["W", 0.1579, 0.6413, 0.067], ["Se", 0.8246, 0.3078, 0.0045], ["Se", 0.8242, 0.3068, 0.1299], ["W", 0.3242, 0.974, 0.0665], ["Se", 0.9913, 0.641, 0.0044], ["Se", 0.9922, 0.6423, 0.13], ["W", 0.1574, 0.1408, 0.0664], ["Se", 0.8241, 0.807, 0.0045], ["Se", 0.8243, 0.8079, 0.1296], ["W", 0.3233, 0.4736, 0.0668], ["Se", 0.9907, 0.1411, 0.0039], ["Se", 0.9912, 0.1404, 0.1294], ["W", 0.49, 0.807, 0.0669], ["Se", 0.1569, 0.4738, 0.0042], ["Se", 0.1576, 0.4744, 0.1296], ["W", 0.49, 0.3058, 0.067], ["Se", 0.1577, 0.9743, 0.0037], ["Se", 0.1582, 0.9754, 0.1294], ["W", 0.6573, 0.6412, 0.067], ["Se", 0.325, 0.3076, 0.0038], ["Se", 0.3232, 0.3071, 0.1291], ["W", 0.8247, 0.9743, 0.0668], ["Se", 0.4896, 0.6396, 0.0044], ["Se", 0.4904, 0.6406, 0.1296], ["W", 0.657, 0.1409, 0.067], ["Se", 0.3243, 0.8077, 0.0038], ["Se", 0.3243, 0.808, 0.1297], ["W", 0.8263, 0.4746, 0.0675], ["Se", 0.491, 0.1406, 0.004], ["Se", 0.49, 0.1393, 0.1294], ["W", 0.9917, 0.8081, 0.0669], ["Se", 0.6591, 0.473, 0.0055], ["Se", 0.6582, 0.475, 0.1291], ["W", 0.9909, 0.3073, 0.067], ["Se", 0.6577, 0.9749, 0.0047], ["Se", 0.6573, 0.9736, 0.1295], ["Al", 0.4352, 0.3518, 0.2726], ["O", 0.6685, 0.7188, 0.8176], ["Al", 0.6791, 0.4048, 0.7578], ["O", 0.3829, 0.6408, 0.5282], ["O", 0.9723, 0.5794, 0.4634], ["Al", 0.1372, 0.7255, 0.4625], ["O", 0.8717, 0.2569, 0.6319], ["O", 0.8049, 0.0081, 0.8369], ["Al", 0.7057, 0.0989, 0.6643], ["Al", 0.6008, 0.331, 0.3601], ["Y", 0.8767, 0.1049, 0.4851], ["Al", 0.5662, 0.0916, 0.5182], ["Al", 0.3522, 0.6638, 0.7596], ["O", 0.2521, 0.3127, 0.5726], ["Y", 0.7745, 0.5581, 0.4495], ["O", 0.8298, 0.6363, 0.5328], ["O", 0.8611, 0.2947, 0.4312], ["Y", 0.4435, 0.0739, 0.7132], ["Al", 0.0438, 0.3461, 0.6518], ["O", 0.6567, 0.6681, 0.4752], ["Al", 0.6884, 0.6524, 0.5414], ["O", 0.1198, 0.5069, 0.6189], ["O", 0.101, 0.7587, 0.795], ["O", 0.0944, 0.9843, 0.3626], ["O", 0.4838, 0.3388, 0.6277], ["Al", 0.3479, 0.7651, 0.547], ["O", 0.6672, 0.5467, 0.7361], ["O", 0.0585, 0.3864, 0.7164], ["O", 0.2625, 0.7531, 0.4183], ["O", 0.5531, 0.9557, 0.6991], ["O", 0.3951, 0.3938, 0.8482], ["O", 0.9675, 0.3965, 0.5311], ["O", 0.4647, 0.7015, 0.4319], ["O", 0.6152, 0.3617, 0.8198], ["O", 0.2528, 0.5295, 0.8006], ["Y", 0.7083, 0.8236, 0.4153], ["O", 0.5973, 0.541, 0.9012], ["O", 0.6746, 0.9697, 0.4534], ["Y", 0.1928, 0.4421, 0.5294], ["O", 0.2989, 0.5621, 0.3478], ["Al", 0.4514, 0.2185, 0.4384], ["Al", 0.1548, 0.3793, 0.7689], ["Al", 0.1181, 0.1511, 0.5932], ["Y", 0.4632, 0.6159, 0.8519], ["O", 0.1775, 0.7165, 0.5279], ["O", 0.4904, 0.1667, 0.5537], ["Al", 0.9827, 0.4304, 0.4634], ["O", 0.5318, 0.2854, 0.7248], ["O", 0.8034, 0.1371, 0.7235], ["O", 0.0068, 0.2969, 0.2359], ["O", 0.909, 0.8046, 0.2849], ["O", 0.1006, 0.7442, 0.631], ["O", 0.2583, 0.3092, 0.7566], ["Y", 0.4799, 0.9175, 0.4246], ["Al", 0.7633, 0.8485, 0.8611], ["O", 0.4556, 0.7796, 0.8054], ["Y", 0.1338, 0.9485, 0.7843], ["O", 0.3808, 0.4727, 0.2715], ["O", 0.6182, 0.7981, 0.9003], ["O", 0.0885, 0.2557, 0.4834], ["Al", 0.8311, 0.3221, 0.3683], ["O", 0.755, 0.3886, 0.5839], ["O", 0.4769, 0.2844, 0.222], ["Al", 0.6581, 0.8802, 0.3104], ["O", 0.0773, 0.2078, 0.6498], ["Al", 0.8395, 0.926, 0.598], ["O", 0.3429, 0.4429, 0.465], ["O", 0.0109, 0.1173, 0.2902], ["O", 0.8628, 0.7342, 0.3993], ["O", 0.6077, 0.6984, 0.3347], ["O", 0.545, 0.0838, 0.79], ["Al", 0.1118, 0.9059, 0.6448], ["O", 0.476, 0.6161, 0.7384], ["Al", 0.4225, 0.4271, 0.5927], ["O", 0.7304, 0.1436, 0.5368], ["O", 0.5136, 0.7695, 0.2671], ["Y", 0.7731, 0.6365, 0.3245], ["Al", 0.475, 0.5962, 0.4844], ["Al", 0.0097, 0.8943, 0.4201], ["O", 0.1534, 0.5063, 0.4498], ["Y", 0.5344, 0.7664, 0.6568], ["O", 0.7118, 0.8366, 0.7206], ["Al", 0.2134, 0.6767, 0.6472], ["Al", 0.2922, 0.6117, 0.4104], ["Al", 0.6535, 0.6858, 0.7532], ["O", 0.3003, 0.1774, 0.47], ["O", 0.7232, 0.0504, 0.2771], ["O", 0.4791, 0.2143, 0.8904], ["O", 0.5974, 0.1615, 0.6469], ["Al", 0.8275, 0.2875, 0.5724], ["O", 0.5792, 0.4247, 0.3126], ["Al", 0.4424, 0.6183, 0.3079], ["O", 0.2081, 0.9735, 0.7008], ["O", 0.9169, 0.959, 0.4485], ["Al", 0.4991, 0.1777, 0.8278], ["O", 0.8229, 0.3934, 0.754], ["O", 0.5249, 0.512, 0.5417], ["Y", 0.9692, 0.5915, 0.5685], ["O", 0.905, 0.841, 0.8786], ["O", 0.7482, 0.9815, 0.6362], ["Al", 0.5332, 0.381, 0.8737], ["O", 0.5866, 0.3785, 0.4254], ["O", 0.1826, 0.0322, 0.5934], ["Al", 0.8961, 0.1747, 0.2811], ["O", 0.1288, 0.1387, 0.8442], ["O", 0.4613, 0.0395, 0.2689], ["O", 0.9511, 0.9028, 0.6417], ["O", 0.9795, 0.0006, 0.769], ["O", 0.3644, 0.7747, 0.6119], ["Y", 0.2789, 0.0202, 0.5238], ["Y", 0.6327, 0.959, 0.7777], ["Al", 0.2828, 0.2459, 0.8157], ["O", 0.9946, 0.2632, 0.7975], ["O", 0.2818, 0.2199, 0.2951], ["Al", 0.8989, 0.2998, 0.7506], ["O", 0.2066, 0.2561, 0.384], ["Y", 0.4478, 0.4159, 0.7042], ["Al", 0.5835, 0.2742, 0.6052], ["O", 0.1224, 0.8736, 0.4613], ["O", 0.8101, 0.9322, 0.3442], ["O", 0.2919, 0.6913, 0.7044], ["O", 0.66, 0.2135, 0.3463], ["O", 0.9576, 0.0603, 0.5601], ["Al", 0.5906, 0.0677, 0.3082], ["O", 0.5555, 0.9274, 0.3483], ["Y", 0.1716, 0.3374, 0.3113], ["Al", 0.9621, 0.9577, 0.3154], ["Al", 0.2276, 0.2785, 0.449], ["O", 0.4301, 0.9217, 0.5177], ["O", 0.4131, 0.1792, 0.3738], ["O", 0.5094, 0.1119, 0.458], ["O", 0.9391, 0.297, 0.3298], ["O", 0.6998, 0.7741, 0.582], ["Y", 0.9122, 0.0206, 0.6987], ["O", 0.338, 0.1287, 0.7989], ["Al", 0.2505, 0.1435, 0.3537], ["Al", 0.9758, 0.1051, 0.8183], ["O", 0.7953, 0.4614, 0.367], ["O", 0.4343, 0.5399, 0.6402], ["H", 0.4573, 0.1102, 0.2502], ["H", 0.5619, 0.3372, 0.2052], ["H", 0.9927, 0.3689, 0.2247], ["H", 0.4674, 0.8085, 0.2494], ["H", 0.6151, 0.8568, 0.9258], ["H", 0.9643, 0.8947, 0.9053], ["H", 0.6901, 0.6, 0.9103], ["H", 0.0603, 0.6626, 0.7977]]}, "structure_after_r2scan": {"lattice_angstrom": [[11.424, 0.0, 0.0], [-5.712, 9.894, 0.0], [0.0, 0.0, 26.526]], "sites_fractional": [["W", 0.1574, 0.6207, 0.0675], ["Se", 0.8234, 0.2863, 0.0047], ["Se", 0.8241, 0.2869, 0.1309], ["W", 0.3245, 0.9537, 0.0676], ["Se", 0.9909, 0.6204, 0.0045], ["Se", 0.9914, 0.6208, 0.1308], ["W", 0.1567, 0.1205, 0.0671], ["Se", 0.824, 0.7868, 0.0045], ["Se", 0.8236, 0.7866, 0.1307], ["W", 0.3236, 0.4526, 0.0675], ["Se", 0.9899, 0.1199, 0.0042], ["Se", 0.9909, 0.1199, 0.1307], ["W", 0.4895, 0.7859, 0.0681], ["Se", 0.1567, 0.453, 0.0046], ["Se", 0.1574, 0.4535, 0.1302], ["W", 0.4888, 0.2848, 0.0676], ["Se", 0.1573, 0.9533, 0.0045], ["Se", 0.157, 0.9541, 0.1303], ["W", 0.6569, 0.6209, 0.0673], ["Se", 0.324, 0.2867, 0.0039], ["Se", 0.3224, 0.2859, 0.1303], ["W", 0.8246, 0.9535, 0.0677], ["Se", 0.4889, 0.6198, 0.0049], ["Se", 0.49, 0.619, 0.1308], ["W", 0.6561, 0.1212, 0.0681], ["Se", 0.3243, 0.787, 0.0046], ["Se", 0.3235, 0.7869, 0.1309], ["W", 0.826, 0.4538, 0.0677], ["Se", 0.4902, 0.1197, 0.0043], ["Se", 0.4894, 0.1197, 0.131], ["W", 0.9902, 0.7865, 0.0676], ["Se", 0.658, 0.4518, 0.0056], ["Se", 0.658, 0.454, 0.1295], ["W", 0.9899, 0.2858, 0.0677], ["Se", 0.6567, 0.9549, 0.0061], ["Se", 0.6573, 0.9536, 0.1308], ["Al", 0.4356, 0.3556, 0.2724], ["O", 0.6725, 0.7207, 0.8168], ["Al", 0.6747, 0.4074, 0.7565], ["O", 0.3824, 0.6462, 0.5277], ["O", 0.9716, 0.5839, 0.4634], ["Al", 0.1369, 0.7291, 0.4622], ["O", 0.8708, 0.2624, 0.6315], ["O", 0.8037, 0.0117, 0.8359], ["Al", 0.7048, 0.1043, 0.664], ["Al", 0.6005, 0.3358, 0.3603], ["Y", 0.8755, 0.109, 0.4848], ["Al", 0.5649, 0.0962, 0.518], ["Al", 0.3529, 0.6696, 0.76], ["O", 0.2516, 0.3178, 0.5721], ["Y", 0.7743, 0.5628, 0.4494], ["O", 0.8297, 0.6412, 0.5326], ["O", 0.8599, 0.2992, 0.4313], ["Y", 0.4399, 0.0764, 0.7132], ["Al", 0.0427, 0.3519, 0.6515], ["O", 0.6561, 0.6726, 0.4746], ["Al", 0.6881, 0.6574, 0.5411], ["O", 0.1185, 0.5128, 0.6188], ["O", 0.1247, 0.7736, 0.7977], ["O", 0.0934, 0.9889, 0.3626], ["O", 0.4835, 0.3448, 0.6273], ["Al", 0.3471, 0.7701, 0.5467], ["O", 0.6657, 0.5504, 0.7344], ["O", 0.0571, 0.3924, 0.7161], ["O", 0.2622, 0.7581, 0.4177], ["O", 0.5526, 0.961, 0.6988], ["O", 0.4007, 0.4019, 0.8461], ["O", 0.9673, 0.4017, 0.531], ["O", 0.4642, 0.7065, 0.4316], ["O", 0.6151, 0.3649, 0.8191], ["O", 0.2529, 0.5351, 0.8006], ["Y", 0.7071, 0.8285, 0.4147], ["O", 0.5953, 0.5426, 0.9027], ["O", 0.6732, 0.9746, 0.4531], ["Y", 0.1927, 0.4476, 0.5289], ["O", 0.2982, 0.5656, 0.3474], ["Al", 0.45, 0.2235, 0.4384], ["Al", 0.1525, 0.3854, 0.7689], ["Al", 0.1179, 0.1567, 0.5932], ["Y", 0.4664, 0.6217, 0.8519], ["O", 0.1767, 0.7207, 0.5277], ["O", 0.4881, 0.1704, 0.5535], ["Al", 0.9824, 0.4347, 0.4633], ["O", 0.5252, 0.288, 0.7247], ["O", 0.8029, 0.1417, 0.7229], ["O", 0.01, 0.3025, 0.2365], ["O", 0.9084, 0.8093, 0.2848], ["O", 0.1005, 0.7502, 0.6306], ["O", 0.2554, 0.315, 0.7562], ["Y", 0.4788, 0.9233, 0.424], ["Al", 0.7698, 0.8527, 0.8589], ["O", 0.46, 0.7846, 0.8055], ["Y", 0.1317, 0.9533, 0.7867], ["O", 0.3814, 0.4767, 0.271], ["O", 0.6297, 0.7999, 0.9008], ["O", 0.0867, 0.2615, 0.4826], ["Al", 0.8301, 0.3264, 0.3683], ["O", 0.7527, 0.3925, 0.5828], ["O", 0.482, 0.2885, 0.2229], ["Al", 0.6581, 0.8847, 0.3096], ["O", 0.0768, 0.2142, 0.6493], ["Al", 0.8386, 0.9313, 0.5979], ["O", 0.3418, 0.4475, 0.4645], ["O", 0.0109, 0.1217, 0.2904], ["O", 0.8625, 0.7387, 0.3988], ["O", 0.6072, 0.7027, 0.3349], ["O", 0.5408, 0.0865, 0.7896], ["Al", 0.1105, 0.9111, 0.645], ["O", 0.4762, 0.6215, 0.7383], ["Al", 0.4219, 0.4326, 0.5925], ["O", 0.729, 0.1483, 0.5365], ["O", 0.5138, 0.7727, 0.2669], ["Y", 0.7733, 0.641, 0.3239], ["Al", 0.4743, 0.6009, 0.484], ["Al", 0.0092, 0.8985, 0.42], ["O", 0.153, 0.5128, 0.4496], ["Y", 0.5325, 0.7716, 0.6571], ["O", 0.7125, 0.8422, 0.7206], ["Al", 0.2129, 0.6823, 0.6473], ["Al", 0.2919, 0.6166, 0.41], ["Al", 0.6534, 0.6898, 0.7523], ["O", 0.2977, 0.1809, 0.4696], ["O", 0.7237, 0.0556, 0.2768], ["O", 0.48, 0.2194, 0.8904], ["O", 0.5966, 0.1671, 0.6467], ["Al", 0.8264, 0.2925, 0.572], ["O", 0.5788, 0.4295, 0.3128], ["Al", 0.4424, 0.6218, 0.3077], ["O", 0.2043, 0.9768, 0.7014], ["O", 0.9158, 0.9629, 0.4482], ["Al", 0.4964, 0.1813, 0.8277], ["O", 0.8178, 0.3954, 0.7513], ["O", 0.524, 0.5176, 0.5413], ["Y", 0.9689, 0.5967, 0.5686], ["O", 0.9234, 0.8604, 0.8707], ["O", 0.7471, 0.9868, 0.6359], ["Al", 0.5356, 0.3862, 0.8735], ["O", 0.5862, 0.383, 0.4256], ["O", 0.1817, 0.0371, 0.5934], ["Al", 0.8967, 0.1795, 0.2811], ["O", 0.1289, 0.1537, 0.8453], ["O", 0.4604, 0.0431, 0.2693], ["O", 0.95, 0.9081, 0.6416], ["O", 0.9823, 0.0112, 0.7689], ["O", 0.3632, 0.7799, 0.6116], ["Y", 0.277, 0.0238, 0.5236], ["Y", 0.6334, 0.9655, 0.7772], ["Al", 0.282, 0.2539, 0.8153], ["O", 0.9913, 0.2704, 0.7975], ["O", 0.2817, 0.2241, 0.2946], ["Al", 0.897, 0.3051, 0.7496], ["O", 0.2053, 0.2606, 0.3834], ["Y", 0.4448, 0.4211, 0.7038], ["Al", 0.5821, 0.279, 0.6048], ["O", 0.121, 0.8769, 0.4613], ["O", 0.8097, 0.9366, 0.3438], ["O", 0.2937, 0.6964, 0.7042], ["O", 0.6592, 0.218, 0.3463], ["O", 0.9573, 0.0662, 0.5602], ["Al", 0.5911, 0.0725, 0.3078], ["O", 0.556, 0.932, 0.3478], ["Y", 0.1719, 0.3423, 0.3098], ["Al", 0.9618, 0.9624, 0.3152], ["Al", 0.2258, 0.2832, 0.4484], ["O", 0.4286, 0.9263, 0.5171], ["O", 0.4124, 0.1848, 0.3738], ["O", 0.5095, 0.118, 0.4578], ["O", 0.9381, 0.3014, 0.3297], ["O", 0.6993, 0.7801, 0.5811], ["Y", 0.9123, 0.0269, 0.6986], ["O", 0.3341, 0.1336, 0.7997], ["Al", 0.2496, 0.1481, 0.3534], ["Al", 0.9752, 0.1133, 0.8185], ["O", 0.7946, 0.4658, 0.3671], ["O", 0.4327, 0.5454, 0.6398], ["H", 0.4535, 0.1119, 0.2504], ["H", 0.5755, 0.334, 0.2133], ["H", 0.9956, 0.374, 0.225], ["H", 0.4677, 0.8094, 0.2478], ["H", 0.6251, 0.8639, 0.9232], ["H", 0.9805, 0.9103, 0.8985], ["H", 0.6798, 0.5983, 0.9194], ["H", 0.08, 0.678, 0.803]]}, "definitions": "The barrier for holes is the channel's valence edge less the insulator's, and that for electrons is the insulator's conduction edge less the channel's. By our own rule, the glass's valence edge passes over one filled level for every 20 anions, which in oxides usually puts it 0.2 to 0.7 eV under the highest, and with nitrogen can put it further. Its conduction edge passes over up to as many empty levels that are spread over fewer than ten atoms.", "run_times": ["r²SCAN and HSE06 on the channel in our DFT code, 2 runs (3 to 12 atoms): 24 to 45 s each on 16 vCPUs (AMD EPYC, Intel Xeon).", "melt, quench and vibrations of the glass with PET-MAD, 6 runs (115 atoms): 1,015 to 2,264 s each on 4 vCPUs (AMD EPYC, Intel Xeon).", "r²SCAN relaxation of the glass in our DFT code, 6 runs (115 atoms): 102 to 998 s each on 16 vCPUs (AMD EPYC, Intel Xeon).", "levels of the glass in our DFT code, once with HSE06 and twice with dielectric-dependent PBE0, 6 runs (115 atoms): 194 to 282 s each on 16 vCPUs (AMD EPYC, Intel Xeon).", "melt and quench of the film with PET-MAD, 16 runs (147 atoms): 1,697 to 2,931 s each on 4 vCPUs (AMD EPYC).", "relaxation of the sheet on the film with PET-MAD and D3, 16 runs (183 atoms): 533 to 839 s each on 4 vCPUs (AMD EPYC).", "r²SCAN+rVV10 relaxation of the stack in our DFT code, 16 runs (183 atoms): 62 to 148 s each on 16 vCPUs (AMD EPYC, Intel Xeon)."]}